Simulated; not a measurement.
{"formula": "CoIr4Ga5", "space_group": "P4/mmm", "property": "Bader charges", "method": {"name": "r²SCAN, with Bader's analysis of the density", "program": "our DFT code", "known_error": "In our tests on over 100 crystals, our DFT code's and VASP's mean charges of an element differed by 0.01 e in the median, and by about 0.3 e at most, in perchlorates, where our DFT code's match a calculation with all the electrons."}, "notes": ["Sites are numbered by element in the order of the structure's list, and are given only where an element's atoms differ by 0.05 e or more.", "A Bader charge is not an oxidation state: in a salt it's usually smaller, and in an alloy it also counts how the atoms share the space.", "Our own script averages the atoms' charges, and gives any maximum of the density on a bond between two like atoms of a non-metal or metalloid to those atoms.", "Electrons between the atoms, as in an electride, count as an atom's unless the density has a maximum there.", "The values leave out spin–orbit coupling.", "The remaining notes are on the crystal's structure and ground state.", "r²SCAN puts the magnetic metals Cr, Fe and Co too low in energy beside many of their compounds, so one that has been made can seem unstable, most of all where that element is among its competing phases.", "r²SCAN can give a metal moments that are too large, or that the real one lacks, and can choose the wrong order."], "caution": "The crystal's structure or ground state is in some doubt; see the notes after the results.", "structure": {"cell": {"a": 2.99, "c": 15.049}, "sites": [["Co", "1a", 0, 0, 0], ["Ir", "2g", 0, 0, 0.1947], ["Ir", "2g", 0, 0, 0.3985], ["Ga", "1d", 0.5, 0.5, 0.5], ["Ga", "2h", 0.5, 0.5, 0.0892], ["Ga", "2h", 0.5, 0.5, 0.2949]], "relaxed_in": "r²SCAN", "starting_structure": "a calculated one from the Alexandria database"}, "values": {"mean_charges_e": {"Co": -0.21, "Ir": -0.91, "Ga": 0.77}, "charges_of_unlike_sites_e": {"Ga1": 0.89, "Ga2": 0.58, "Ga3": 0.89}, "mean_basin_volumes_Å3": {"Co": 12.0, "Ir": 18.0, "Ga": 10.1}}, "ground_state": {"method": "r²SCAN", "program": "our DFT code", "energy_above_hull_meV_per_atom": 32, "magnetic_order": "antiferromagnetic", "kind_of_order_is_decided_in_this_method": false}, "notes_on_the_results": {"notes": ["The remaining notes are on the crystal's structure and ground state.", "The magnetic order is undecided, since the lowest states are too close to rank with confidence."]}, "run_times": {"this_property": ["Our DFT code, r²SCAN single point with Bader charges (20 atoms, 338 k-points, spin-polarised): 94 s on 16 vCPUs (AMD EPYC)."]}}